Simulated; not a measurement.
{"material": "Pm-3m ScAl₃(100) on Fm-3m NdS(100)", "family": "joints between two conductors", "design": {"substrate": "NdS", "film": "ScAl3", "fit": 1}, "method": "One abrupt interface between two stoichiometric slabs in vacuum, at 0 K, with the film strained to the substrate. Indices are on the axes of each space group's standard setting. Each crystal was relaxed beforehand in r²SCAN+rVV10 in VASP. The learned potential PET-MAD ranked its faces and endings, and with D3 chose the arrangement, and but for magnetic metals and some other magnets set the film's thinning and inner displacements and each slab's far face, which DFT holds as they are. r²SCAN+rVV10 in our DFT code (PAW, 480 eV, dipole correction) relaxed up to 6 Å on each side of the interface, and the same atoms of each slab alone, for up to three pairs of endings. The values are those of the pair with the highest work of separation less the cost of its two cuts, which is the potential's less what the bare slabs gain in DFT.", "check_against_measurements": {"summary": "The works were compared with published values for 30 pairs. The 6 pairs of solid elements, whose values rest on estimated surface energies, were 0.27 J/m² off (root mean square), but the 24 of a metal on a carbide, nitride or boride, mostly measured as liquid drops and then raised by 28% (the median by which the solid metals' calculated surface energies exceed their liquids' measured surface tensions), were 1.3 J/m² too high on average, and their differences hardly beat predicting none (1.15 against 1.26 J/m²). The work functions of 41 faces, nearly all of elements, were 0.31 eV off, and 0.11 eV too low on average. Works between other compounds, and the distance, are unchecked. About a fifth of the library was added after this comparison: most of its magnets, ordered alloys and semimetals, every crystal of over 24 atoms, and those with Pr, Nd or a noble gas.", "properties": {"work of separation": {"bar": "missed, with an error in a change of 1.18 J/m², against a bar of 0.45 and 1.44 for predicting no change", "least_change_taken_as_resolved": "1.45 J/m²"}, "contact potential": {"bar": "missed, with an error in a change of 0.41 eV, against a bar of 0.30 and 0.82 for predicting no change", "least_change_taken_as_resolved": "0.45 eV"}}}, "warnings": ["The 4f electrons of Nd are held in the core, as for a trivalent atom, by pslibrary's PAW files with an added f projector that was set by agreement with VASP.", "Nothing tests how far the two crystals would react in time, or whether this interface could be grown. Other faces, endings or oxygen contents can give very different values."], "substrate": {"formula": "NdS", "space_group": "Fm-3m", "lattice_lengths_A": [5.735, 5.735, 5.735], "face": "(100)", "cells_in_the_ending": 1, "outer_planes_before_relaxing": "NdS, NdS at 2.9 Å", "on_the_relaxed_bare_face": "each element's outermost atom lies at a depth of 0.0 Å for S and 0.3 Å for Nd", "bare_work_function_eV": 2.46}, "film": {"formula": "ScAl3", "space_group": "Pm-3m", "lattice_lengths_A": [4.079, 4.079, 4.079], "face": "(100)", "cells_in_the_ending": 1, "outer_planes_before_relaxing": "ScAl, Al₂ at 2.0 Å", "on_the_relaxed_bare_face": "each element's outermost atom lies at a depth of 0.0 Å for Sc and 0.1 Å for Al", "note": "The lattice lengths are the unstrained crystal's, and the bare levels the strained film's.", "bare_work_function_eV": 3.67}, "fit": "1 cell of ScAl₃(100) on 1 of NdS(100), with [001] along [011], in 16.4 Å² and 22 atoms; the film is strained by −0.6% and −0.6% in the plane and +0.6% along its normal", "values": {"work_of_separation_J_per_m2": 1.99, "shortest_distance_across_A": 2.64, "contact_potential_eV": 1.22}, "standard_errors": {"work_of_separation_J_per_m2": 0.19, "contact_potential_eV": 0.35, "shortest_distance_across_A": 0.32}, "definitions": {"work_of_separation_J_per_m2": "The energy to part the interface into two relaxed slabs, with the film still strained.", "shortest_distance_across_A": "The shortest distance between an atom of the substrate and one of the film.", "contact_potential_eV": "The film's work function less the substrate's, on the bare faces that join.", "standard_errors": "Rough allowances for tied endings, a field in a slab, charge in r²SCAN's bands or a semimetal's gap on the k-mesh. They aren't statistical, and leave out the method's own error."}, "search": ["the learned potential PET-MAD, with D3's dispersion, relaxed 32 placings of 2 pairs of endings, and has a work of separation of 1.84 J/m² for this one", "NdS ends, before relaxing and in one cell of its face, in NdS, NdS at 2.9 Å", "ScAl₃ ends, before relaxing and in one cell of its face, in ScAl, Al₂ at 2.0 Å", "the potential has no spin, and was given La in place of Nd"], "other_endings": ["in the same DFT with ScAl₃ ending in Al₂, ScAl at 2.0 Å, which ranks 0.43 J/m² behind: contact potential +1.93 eV and work of separation 1.61 J/m², with a bare work function of 4.38 eV for ScAl₃ and Al–Nd nearest across (its joined cell's furthest atom, of Nd, moved 0.59 Å)", "another pair of endings ties with the first, in this ranking or in the potential's alone, so its values could have come first"], "bonding": "shortest distance across 2.64 Å (Sc–S, the film's atom first); contacts within 1.17 times their covalent radii and 0.7 Å of both atoms' shortest: Sc–S 6.1 per nm² at 2.64 Å, Al–Nd 6.1 per nm² at 3.08 Å", "structure": {"cell_A": [[4.056, 0.0, 0.0], [0.0, 4.056, 0.0], [0.0, 0.0, 38.4]], "symbols": "Nd S Nd S Nd S Nd S Nd S Al Al Sc Al Al Al Sc Al Al Al Sc Al", "substrate_atoms": 10, "positions_from_the_learned_potential_A": [[4.06, 0.01, 6.88], [2.03, 2.04, 6.62], [2.03, 2.03, 9.69], [4.06, 0.01, 9.71], [0.0, 0.0, 12.65], [2.03, 2.03, 12.65], [2.03, 2.03, 15.61], [0.0, 4.05, 15.6], [0.01, 4.05, 18.62], [2.04, 2.02, 18.6], [0.0, 2.02, 31.78], [2.04, 4.04, 31.78], [2.03, 2.02, 29.67], [0.01, 4.05, 29.73], [0.01, 2.02, 27.63], [2.03, 4.04, 27.64], [2.03, 2.02, 25.6], [0.01, 4.05, 25.58], [0.01, 2.02, 23.5], [2.03, 4.05, 23.5], [2.03, 2.02, 21.29], [0.01, 4.05, 21.69]], "relaxed_positions_A": [[4.06, 0.01, 6.88], [2.03, 2.04, 6.62], [2.03, 2.03, 9.69], [4.06, 0.01, 9.71], [0.0, 0.0, 12.65], [2.03, 2.03, 12.65], [2.03, 2.03, 15.53], [0.0, 4.05, 15.49], [0.0, 4.05, 18.35], [2.03, 2.02, 18.4], [0.0, 2.02, 31.56], [2.03, 4.05, 31.56], [2.03, 2.02, 29.45], [0.01, 4.05, 29.51], [0.01, 2.02, 27.41], [2.03, 4.05, 27.41], [2.03, 2.02, 25.35], [0.01, 4.05, 25.36], [0.01, 2.02, 23.26], [2.03, 4.05, 23.26], [2.03, 2.02, 21.04], [0.01, 4.05, 21.43]], "largest_force_eV_per_A": 0.031}, "run_times": ["structure search with the learned potential PET-MAD and D3 (22 atoms): 77 s on 16 vCPUs (AMD EPYC).", "r²SCAN+rVV10 relaxation of a slab in our DFT code, 5 runs (10 to 22 atoms): 14 to 33 s each on 16 vCPUs (AMD EPYC, Intel Xeon).", "r²SCAN+rVV10 single point of a slab in our DFT code, 5 runs (10 to 22 atoms): 6 to 18 s each on 16 vCPUs (AMD EPYC, Intel Xeon)."]}